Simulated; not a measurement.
{"formula": "Pd8AuZn2", "space_group": "C2/m", "property": "Bader charges", "method": {"name": "r²SCAN, with Bader's analysis of the density", "program": "our DFT code", "known_error": "In our tests on over 100 crystals, our DFT code's and VASP's mean charges of an element differed by 0.01 e in the median, and by about 0.3 e at most, in perchlorates, where our DFT code's match a calculation with all the electrons."}, "notes": ["Sites are numbered by element in the order of the structure's list, and are given only where an element's atoms differ by 0.05 e or more.", "A Bader charge is not an oxidation state: in a salt it's usually smaller, and in an alloy it also counts how the atoms share the space.", "Our own script averages the atoms' charges, and gives any maximum of the density on a bond between two like atoms of a non-metal or metalloid to those atoms.", "Electrons between the atoms, as in an electride, count as an atom's unless the density has a maximum there.", "The values leave out spin–orbit coupling."], "values": {"mean_charges_e": {"Pd": -0.12, "Au": -0.18, "Zn": 0.56}, "charges_of_unlike_sites_e": {"Pd1": -0.15, "Pd2": -0.11, "Pd3": -0.15, "Pd4": -0.06}, "mean_basin_volumes_Å3": {"Pd": 15.5, "Au": 17.4, "Zn": 11.0}}, "structure": {"cell": {"a": 13.821, "b": 3.958, "c": 6.288, "beta": 108.24}, "sites": [["Pd", "4i", 0.1, 0, 0.4655], ["Pd", "4i", 0.1822, 0, 0.9177], ["Pd", "4i", 0.3536, 0, 0.7939], ["Pd", "4i", 0.4531, 0, 0.2737], ["Au", "2a", 0, 0, 0], ["Zn", "4i", 0.2756, 0, 0.3527]], "relaxed_in": "r²SCAN", "starting_structure": "a calculated one from the Alexandria database"}, "ground_state": {"method": "r²SCAN", "program": "our DFT code", "energy_above_hull_meV_per_atom": 4, "magnetic_order": "none"}, "run_times": {"this_property": ["Our DFT code, r²SCAN single point with Bader charges (11 atoms, 600 k-points): 22 s on 16 vCPUs (AMD EPYC)."]}}